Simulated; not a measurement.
{"formula": "Sr2LuReO6", "space_group": "P2_1/c", "property": "altermagnetism and spin splitting", "method": {"name": "r²SCAN", "program": "dft", "known_error": "Its classing of a given order agreed with a second analysis for all 137 antiferromagnets in our tests, so it is as sure as the calculated order and structure."}, "notes": ["These values belong to the calculated collinear order, which may well not be the real one, and another order would have others.", "In the calculated order, spins are opposed in half of the Re–Re pairs at 5.75 Å and in half at 5.78 Å. The real crystal's pattern can be another.", "The values leave out spin–orbit coupling.", "The remaining notes are on the crystal's structure and ground state.", "The magnetic orders were compared without spin–orbit coupling, which is strong on Re, and can change which is lowest.", "r²SCAN can choose the wrong magnetic order, or give one to a crystal that really has none."], "caution": "The crystal's structure or ground state is in some doubt; see the notes after the results.", "structure": {"cell": {"a": 5.777, "b": 5.787, "c": 9.947, "beta": 125.63}, "sites": [["Sr", "4e", 0.2572, 0.0268, 0.7496], ["Lu", "2a", 0, 0, 0], ["Re", "2d", 0.5, 0, 0.5], ["O", "4e", 0.1975, 0.013, 0.2648], ["O", "4e", 0.2691, 0.7117, 0.0381], ["O", "4e", 0.3304, 0.2359, 0.0362]], "relaxed_in": "r²SCAN", "starting_structure": "a calculated one from the Open Quantum Materials Database"}, "values": {"is_altermagnet": false, "largest_spin_moment_within_a_sphere_μB": 0.87}, "ground_state": {"method": "r²SCAN", "program": "dft", "energy_above_hull_meV_per_atom": 4, "magnetic_order": "antiferromagnetic"}, "notes_on_the_results": {"notes": ["It isn't an altermagnet, since a translation takes one spin's atoms to the other's, which makes the two spins' bands the same at every k-point. Of the orders that were searched, the best altermagnet lies 44 meV per Re higher. That compares the best order of each sort on the structure and k-points of the search's rougher runs, and so leaves out what each gains by relaxing.", "The remaining notes are on the crystal's structure and ground state.", "The ground state's band edges weren't searched for again with spin–orbit coupling, so its gap with that may be too wide.", "Without a U, the gap in r²SCAN of a compound with moments on an open d shell can be several times too narrow."]}}